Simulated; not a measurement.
{"material": "amorphous Ti₀.₆Sc₀.₄O₁.₈ on InAs", "family": "amorphous insulators on silicon, germanium and other cubic channels", "design": {"channel": "InAs", "host": "Ti", "guest": "Sc", "share": 0.4, "nitrogen": 0}, "what": "one periodic stack of amorphous Ti₀.₆Sc₀.₄O₁.₈ and InAs(001), with two interfaces", "formula": "In48Sc22Ti33As40O111", "method": "A stack is periodic, with two abrupt interfaces on InAs(001), and has no native oxide, interlayer, hydrogen or fixed charge. Both of the channel's faces end in In. The insulator has just enough extra anions to take the electrons of the faces' cut bonds. The insulator was melted and quenched between the faces by the learned potential PET-MAD, with every mass set to 25 u, under restraints that keep the channel whole, its back bonds free of anions, the anions apart and the film unpolarised. Then r²SCAN relaxed it for up to about eight steps at one k-point, with the channel's inner planes held, and lined up the two sides by the potentials at their atoms. The insulator's edges are medians over 6 cells of the glass alone, which PET-MAD quenched and r²SCAN relaxed. They are from PBE0 with 1/ε∞ of exact exchange, in one snapshot of PET-MAD's zero-point and 300 K vibrations. The channel's edges are HSE06's at r²SCAN's lattice, with the valence edge raised as spin–orbit coupling raises r²SCAN's. The code is our DFT code, but for the channel's lattice and spin–orbit shift and the glass's ε∞, which are VASP's.", "check_against_measurements": {"summary": "This method failed its check, against internal photoemission from one group on 12 channels and photoemission from seven groups on silicon. Between channels, a change in the insulator's conduction edge over the channel's valence edge was 0.68 eV off (root mean square), where 0.5 was allowed and predicting no change gives 0.70. A change of insulator was 0.69 eV off for electrons, against 0.64, and 0.87 for holes, against 0.92. Without silica, both were about twice as far off as predicting no change. Against internal photoemission, the conduction edges of insulators other than silica lay 0.5 eV too low on silicon, on average, and 0.5 eV too high on germanium. Barriers for holes were 0.7 eV too high on average, and Al₂O₃'s and HfO₂'s on silicon 0.9 to 2.3 eV too high. Nine of the alloy channels weren't compared, SiGe among them. The channel's gap, which the barrier for electrons subtracts, is unchecked, as are the density, the permittivity and the bonds.", "properties": {}}, "caveats": ["The potential feels no long-range field, and it sets where the ions near the interface end up, and so the interface's dipole. Melting eight pairs again in r²SCAN moved their mean barriers by up to 0.7 eV, and the standard errors leave that out.", "A stack has a gap if r²SCAN gives it over 0.3 eV at its one k-point. The others are averaged in, and the mean is unsound if they are the majority.", "By our own rule, a cell is partly crystallised if its cations' strongest Bragg peak is over half a perfect crystal's. Glassy ones have 0.15 to 0.4 of it, and some lie between.", "The hybrid's gaps of these glasses can miss those of real films by about 2 eV either way. Silica's is 9.9 eV against a measured 8.9 (Afanas'ev and Stesmans, 2000)."], "this_stack": {"electron_barrier_ev": 2.141, "hole_barrier_ev": 2.571, "r2scan_gap_at_one_k_point_ev": 1.239}, "mean_of_all_stacks": {"electron_barrier_ev": 2.243, "hole_barrier_ev": 2.469, "percent_with_a_gap": 100.0}, "partly_crystallised": false, "strongest_bragg_peak_of_the_cations": 0.234, "mean_atom_of_the_channel_faces": {"bonds_to_insulator_anions": 2.438, "bonds_to_insulator_cations": 0.375, "bonds_along_the_face": 0.0, "share_with_under_four_bonds": 0.0}, "largest_force_left_ev_angstrom": 0.097, "quench_ps": 14.1, "structure_from_learned_potential": {"lattice_angstrom": [[12.219, 0.0, 0.0], [0.0, 12.219, 0.0], [0.0, 0.0, 31.819]], "sites_fractional": [["In", 0.0051, 0.9818, 0.493], ["In", 0.2566, 0.3027, 0.4936], ["In", 0.9965, 0.5114, 0.4685], ["In", 0.21, 0.7356, 0.4953], ["In", 0.508, 0.0284, 0.468], ["In", 0.736, 0.2454, 0.4735], ["In", 0.4914, 0.4913, 0.468], ["In", 0.7032, 0.7184, 0.4898], ["As", 0.1287, 0.3744, 0.4319], ["As", 0.3537, 0.1441, 0.4338], ["As", 0.113, 0.8608, 0.4358], ["As", 0.3568, 0.6364, 0.4366], ["As", 0.6201, 0.3697, 0.4237], ["As", 0.8814, 0.1166, 0.4372], ["As", 0.627, 0.8728, 0.4337], ["As", 0.853, 0.6334, 0.4317], ["In", 0.9956, 0.2428, 0.3851], ["In", 0.2447, 0.9959, 0.3874], ["In", 0.9935, 0.7456, 0.3835], ["In", 0.2533, 0.5043, 0.384], ["In", 0.4899, 0.2419, 0.3817], ["In", 0.7537, 1.0, 0.3853], ["In", 0.4947, 0.7509, 0.3857], ["In", 0.7484, 0.4986, 0.3815], ["As", 0.125, 0.125, 0.336], ["As", 0.375, 0.375, 0.336], ["As", 0.125, 0.625, 0.336], ["As", 0.375, 0.875, 0.336], ["As", 0.625, 0.125, 0.336], ["As", 0.875, 0.375, 0.336], ["As", 0.625, 0.625, 0.336], ["As", 0.875, 0.875, 0.336], ["In", 0.0, 0.0, 0.288], ["In", 0.25, 0.25, 0.288], ["In", 0.0, 0.5, 0.288], ["In", 0.25, 0.75, 0.288], ["In", 0.5, 0.0, 0.288], ["In", 0.75, 0.25, 0.288], ["In", 0.5, 0.5, 0.288], ["In", 0.75, 0.75, 0.288], ["As", 0.125, 0.375, 0.24], ["As", 0.375, 0.125, 0.24], ["As", 0.125, 0.875, 0.24], ["As", 0.375, 0.625, 0.24], ["As", 0.625, 0.375, 0.24], ["As", 0.875, 0.125, 0.24], ["As", 0.625, 0.875, 0.24], ["As", 0.875, 0.625, 0.24], ["In", 0.0, 0.25, 0.192], ["In", 0.25, 0.0, 0.192], ["In", 0.0, 0.75, 0.192], ["In", 0.25, 0.5, 0.192], ["In", 0.5, 0.25, 0.192], ["In", 0.75, 0.0, 0.192], ["In", 0.5, 0.75, 0.192], ["In", 0.75, 0.5, 0.192], ["As", 0.125, 0.125, 0.144], ["As", 0.375, 0.375, 0.144], ["As", 0.125, 0.625, 0.144], ["As", 0.375, 0.875, 0.144], ["As", 0.625, 0.125, 0.144], ["As", 0.875, 0.375, 0.144], ["As", 0.625, 0.625, 0.144], ["As", 0.875, 0.875, 0.144], ["In", 0.9907, 0.0064, 0.0969], ["In", 0.2473, 0.2573, 0.0956], ["In", 0.9995, 0.5007, 0.0944], ["In", 0.2454, 0.753, 0.0984], ["In", 0.5038, 0.0035, 0.0954], ["In", 0.7492, 0.251, 0.0951], ["In", 0.5025, 0.5011, 0.0955], ["In", 0.7513, 0.7534, 0.0921], ["As", 0.1378, 0.3939, 0.0441], ["As", 0.3786, 0.1354, 0.0477], ["As", 0.108, 0.8655, 0.0535], ["As", 0.3811, 0.6411, 0.0522], ["As", 0.6274, 0.3785, 0.0447], ["As", 0.8789, 0.1361, 0.0461], ["As", 0.6398, 0.8994, 0.0447], ["As", 0.8899, 0.6314, 0.0427], ["In", 0.0392, 0.2397, 0.0014], ["In", 0.2396, 0.9972, 0.0152], ["In", 0.0247, 0.7474, 0.988], ["In", 0.2642, 0.5368, 0.997], ["In", 0.4715, 0.2873, 0.9993], ["In", 0.784, 0.0041, 0.9873], ["In", 0.4882, 0.7855, 0.0075], ["In", 0.7406, 0.5249, 0.0004], ["Ti", 0.8402, 0.4518, 0.5509], ["O", 0.8339, 0.594, 0.5341], ["Ti", 0.357, 0.9612, 0.85], ["O", 0.8715, 0.9372, 0.7679], ["O", 0.8175, 0.0169, 0.6823], ["O", 0.6391, 0.1844, 0.8535], ["O", 0.6484, 0.6408, 0.5968], ["O", 0.5207, 0.2573, 0.9367], ["Ti", 0.5312, 0.644, 0.556], ["Ti", 0.3025, 0.1749, 0.6091], ["O", 0.9701, 0.5129, 0.6829], ["Sc", 0.0145, 0.6298, 0.8637], ["Ti", 0.3849, 0.6409, 0.7743], ["Ti", 0.2454, 0.8152, 0.942], ["Ti", 0.6306, 0.504, 0.6237], ["O", 0.9712, 0.4717, 0.6027], ["O", 0.0289, 0.3148, 0.9404], ["Ti", 0.7098, 0.2237, 0.6562], ["Sc", 0.2367, 0.0782, 0.6942], ["Ti", 0.0208, 0.9617, 0.7561], ["O", 0.5943, 0.5898, 0.5056], ["O", 0.6209, 0.7443, 0.6705], ["Ti", 0.6321, 0.6767, 0.9377], ["O", 0.4704, 0.1819, 0.8074], ["O", 0.9817, 0.4216, 0.5255], ["O", 0.4903, 0.9093, 0.7052], ["O", 0.81, 0.8822, 0.6082], ["O", 0.1305, 0.7637, 0.8615], ["Sc", 0.7313, 0.681, 0.7152], ["O", 0.4362, 0.3245, 0.7055], ["O", 0.0951, 0.4768, 0.8715], ["O", 0.5014, 0.6095, 0.8136], ["Ti", 0.9063, 0.9165, 0.661], ["Sc", 0.947, 0.7167, 0.5468], ["O", 0.1222, 0.8919, 0.9508], ["Ti", 0.0417, 0.0345, 0.938], ["O", 0.8661, 0.6577, 0.7577], ["O", 0.9132, 0.1003, 0.9548], ["O", 0.2774, 0.1968, 0.5461], ["O", 0.8482, 0.2604, 0.6589], ["O", 0.573, 0.3179, 0.7662], ["Sc", 0.371, 0.8955, 0.755], ["O", 0.8798, 0.5408, 0.843], ["O", 0.3075, 0.2807, 0.7713], ["O", 0.9693, 0.3069, 0.8613], ["Ti", 0.4936, 0.8025, 0.6587], ["O", 0.3712, 0.3155, 0.6144], ["Ti", 0.283, 0.0482, 0.5318], ["Ti", 0.592, 0.1339, 0.5601], ["Ti", 0.584, 0.3122, 0.8245], ["O", 0.4046, 0.9585, 0.5159], ["O", 0.8759, 0.8606, 0.9713], ["O", 0.0673, 0.1267, 0.8981], ["Sc", 0.2998, 0.6873, 0.6008], ["Ti", 0.1023, 0.1612, 0.7972], ["Ti", 0.6329, 0.1735, 0.9136], ["O", 0.0193, 0.921, 0.7021], ["O", 0.1652, 0.0401, 0.5012], ["Ti", 0.1821, 0.7399, 0.8072], ["O", 0.0751, 0.6173, 0.5184], ["Ti", 0.795, 0.5339, 0.7879], ["Ti", 0.1126, 0.3394, 0.889], ["Ti", 0.2218, 0.7726, 0.6899], ["O", 0.4641, 0.3576, 0.8535], ["O", 0.2051, 0.4158, 0.5481], ["O", 0.525, 0.9382, 0.6305], ["O", 0.3612, 0.5632, 0.9026], ["O", 0.0062, 0.2486, 0.7768], ["O", 0.5726, 0.595, 0.894], ["O", 0.4562, 0.7587, 0.6007], ["Ti", 0.4946, 0.0379, 0.6754], ["Ti", 0.7905, 0.9363, 0.5556], ["Ti", 0.5819, 0.045, 0.8201], ["O", 0.2687, 0.3194, 0.8969], ["O", 0.669, 0.2019, 0.6017], ["O", 0.9665, 0.6962, 0.9255], ["Ti", 0.3751, 0.4216, 0.6569], ["O", 0.4576, 0.1034, 0.5741], ["Ti", 0.8758, 0.8117, 0.915], ["Sc", 0.8508, 0.4253, 0.6536], ["Sc", 0.7343, 0.9666, 0.7345], ["O", 0.1383, 0.4562, 0.7619], ["O", 0.2371, 0.0085, 0.5844], ["O", 0.9343, 0.6925, 0.6107], ["O", 0.3845, 0.6088, 0.5475], ["O", 0.7557, 0.4321, 0.6002], ["O", 0.7249, 0.7841, 0.911], ["O", 0.6123, 0.6418, 0.9929], ["O", 0.4686, 0.758, 0.7602], ["O", 0.0683, 0.8445, 0.7849], ["O", 0.0411, 0.8526, 0.5424], ["O", 0.75, 0.561, 0.9351], ["Sc", 0.5871, 0.9007, 0.8987], ["O", 0.5778, 0.7824, 0.5351], ["Sc", 0.3987, 0.4081, 0.912], ["O", 0.2449, 0.7893, 0.5543], ["O", 0.244, 0.4151, 0.6866], ["O", 0.3737, 0.4151, 0.9749], ["O", 0.1372, 0.0833, 0.7469], ["O", 0.8835, 0.0326, 0.5363], ["O", 0.6825, 0.5383, 0.7469], ["O", 0.7524, 0.2482, 0.9232], ["Sc", 0.0218, 0.5752, 0.7404], ["O", 0.6582, 0.9177, 0.839], ["O", 0.77, 0.3626, 0.5172], ["O", 0.1598, 0.2808, 0.8314], ["O", 0.914, 0.7833, 0.8515], ["O", 0.3326, 0.8676, 0.9847], ["Sc", 0.3737, 0.4452, 0.5649], ["O", 0.6902, 0.4251, 0.8291], ["O", 0.4908, 0.022, 0.8771], ["O", 0.9087, 0.4566, 0.767], ["O", 0.6453, 0.99, 0.5559], ["O", 0.7546, 0.575, 0.6624], ["O", 0.4873, 0.7875, 0.8612], ["O", 0.0261, 0.0415, 0.8145], ["O", 0.4013, 0.3865, 0.5061], ["O", 0.023, 0.9444, 0.6202], ["O", 0.1279, 0.0986, 0.9833], ["Ti", 0.0864, 0.4925, 0.5605], ["O", 0.1395, 0.595, 0.6018], ["Sc", 0.5855, 0.7716, 0.8074], ["O", 0.2805, 0.0861, 0.8427], ["O", 0.3333, 0.5263, 0.6211], ["O", 0.535, 0.4797, 0.5804], ["Ti", 0.1322, 0.8921, 0.5896], ["Sc", 0.325, 0.2433, 0.8399], ["Ti", 0.4405, 0.2236, 0.7511], ["O", 0.4651, 0.9591, 0.8009], ["O", 0.276, 0.8776, 0.8091], ["O", 0.2575, 0.723, 0.7494], ["O", 0.1879, 0.8001, 0.6319], ["O", 0.3924, 0.0928, 0.7278], ["O", 0.3563, 0.7267, 0.6717], ["O", 0.5294, 0.7921, 0.9435], ["Sc", 0.7281, 0.5444, 0.8717], ["O", 0.6546, 0.0655, 0.7723], ["O", 0.603, 0.1581, 0.5022], ["O", 0.3022, 0.8819, 0.8963], ["O", 0.8354, 0.7892, 0.6821], ["O", 0.8199, 0.8127, 0.5237], ["Sc", 0.038, 0.9006, 0.849], ["O", 0.0727, 0.6335, 0.8006], ["O", 0.3849, 0.509, 0.7469], ["Sc", 0.8318, 0.786, 0.7967], ["O", 0.0982, 0.6708, 0.6903], ["Sc", 0.9131, 0.2239, 0.9092], ["O", 0.7203, 0.6671, 0.8218], ["Sc", 0.0183, 0.3893, 0.809], ["Ti", 0.2675, 0.4115, 0.7416], ["Ti", 0.0293, 0.6043, 0.6414], ["O", 0.6118, 0.1235, 0.6856], ["Sc", 0.4976, 0.9015, 0.5663], ["O", 0.5135, 0.5027, 0.6654], ["Sc", 0.7687, 0.7229, 0.6282], ["O", 0.9534, 0.9389, 0.9004], ["O", 0.1905, 0.676, 0.966], ["Ti", 0.437, 0.6444, 0.8644], ["O", 0.1933, 0.178, 0.6443], ["O", 0.6662, 0.0337, 0.9369], ["Sc", 0.5728, 0.4303, 0.7186], ["O", 0.3055, 0.6523, 0.8246], ["O", 0.2536, 0.9146, 0.7056], ["O", 0.6951, 0.8112, 0.7574], ["O", 0.3699, 0.0875, 0.65], ["O", 0.6712, 0.3657, 0.6722]]}, "structure_after_r2scan": {"lattice_angstrom": [[12.219, 0.0, 0.0], [0.0, 12.219, 0.0], [0.0, 0.0, 31.819]], "sites_fractional": [["In", 0.0074, 0.9616, 0.4925], ["In", 0.2669, 0.2885, 0.4941], ["In", 0.9913, 0.5, 0.4722], ["In", 0.2208, 0.7116, 0.4968], ["In", 0.5092, 0.0237, 0.471], ["In", 0.7404, 0.2282, 0.4738], ["In", 0.4978, 0.4798, 0.4688], ["In", 0.693, 0.7218, 0.4863], ["As", 0.1305, 0.3699, 0.4341], ["As", 0.3568, 0.138, 0.4341], ["As", 0.1206, 0.8455, 0.4372], ["As", 0.3626, 0.6253, 0.4369], ["As", 0.6277, 0.36, 0.4249], ["As", 0.8886, 0.1081, 0.4366], ["As", 0.6258, 0.875, 0.432], ["As", 0.8537, 0.6283, 0.4335], ["In", 0.9969, 0.2438, 0.3859], ["In", 0.242, 0.9914, 0.3883], ["In", 0.9915, 0.742, 0.3845], ["In", 0.2493, 0.4999, 0.3847], ["In", 0.4901, 0.2415, 0.3823], ["In", 0.7559, 0.0019, 0.3848], ["In", 0.4932, 0.7485, 0.3859], ["In", 0.7483, 0.4969, 0.3823], ["As", 0.125, 0.125, 0.336], ["As", 0.375, 0.375, 0.336], ["As", 0.125, 0.625, 0.336], ["As", 0.375, 0.875, 0.336], ["As", 0.625, 0.125, 0.336], ["As", 0.875, 0.375, 0.336], ["As", 0.625, 0.625, 0.336], ["As", 0.875, 0.875, 0.336], ["In", 0.0, 0.0, 0.288], ["In", 0.25, 0.25, 0.288], ["In", 0.0, 0.5, 0.288], ["In", 0.25, 0.75, 0.288], ["In", 0.5, 0.0, 0.288], ["In", 0.75, 0.25, 0.288], ["In", 0.5, 0.5, 0.288], ["In", 0.75, 0.75, 0.288], ["As", 0.125, 0.375, 0.24], ["As", 0.375, 0.125, 0.24], ["As", 0.125, 0.875, 0.24], ["As", 0.375, 0.625, 0.24], ["As", 0.625, 0.375, 0.24], ["As", 0.875, 0.125, 0.24], ["As", 0.625, 0.875, 0.24], ["As", 0.875, 0.625, 0.24], ["In", 0.0, 0.25, 0.192], ["In", 0.25, 0.0, 0.192], ["In", 0.0, 0.75, 0.192], ["In", 0.25, 0.5, 0.192], ["In", 0.5, 0.25, 0.192], ["In", 0.75, 0.0, 0.192], ["In", 0.5, 0.75, 0.192], ["In", 0.75, 0.5, 0.192], ["As", 0.125, 0.125, 0.144], ["As", 0.375, 0.375, 0.144], ["As", 0.125, 0.625, 0.144], ["As", 0.375, 0.875, 0.144], ["As", 0.625, 0.125, 0.144], ["As", 0.875, 0.375, 0.144], ["As", 0.625, 0.625, 0.144], ["As", 0.875, 0.875, 0.144], ["In", 0.9919, 0.0051, 0.0962], ["In", 0.2486, 0.2557, 0.0951], ["In", 0.0022, 0.4983, 0.094], ["In", 0.2475, 0.7502, 0.0979], ["In", 0.505, 0.0013, 0.0953], ["In", 0.753, 0.2467, 0.095], ["In", 0.5045, 0.4983, 0.0952], ["In", 0.7523, 0.752, 0.0921], ["As", 0.14, 0.391, 0.043], ["As", 0.3772, 0.1296, 0.0476], ["As", 0.1072, 0.8604, 0.0537], ["As", 0.3797, 0.6337, 0.0513], ["As", 0.63, 0.374, 0.0451], ["As", 0.8783, 0.1307, 0.0441], ["As", 0.6408, 0.8963, 0.0443], ["As", 0.8924, 0.6308, 0.0433], ["In", 0.0413, 0.2336, 0.0012], ["In", 0.2377, 0.9919, 0.0147], ["In", 0.0246, 0.7441, 0.9871], ["In", 0.2683, 0.5296, 0.9939], ["In", 0.4747, 0.2793, 0.0007], ["In", 0.7842, 0.9932, 0.9855], ["In", 0.4907, 0.777, 0.0082], ["In", 0.7439, 0.5212, 0.002], ["Ti", 0.8602, 0.421, 0.5531], ["O", 0.8596, 0.5581, 0.5333], ["Ti", 0.3452, 0.9498, 0.8474], ["O", 0.8751, 0.9253, 0.7652], ["O", 0.84, 0.0223, 0.6805], ["O", 0.6393, 0.1675, 0.8558], ["O", 0.6633, 0.638, 0.593], ["O", 0.5218, 0.2496, 0.9376], ["Ti", 0.5344, 0.6322, 0.5555], ["Ti", 0.3175, 0.1523, 0.6093], ["O", 0.9752, 0.4846, 0.6826], ["Sc", 0.017, 0.606, 0.8651], ["Ti", 0.3918, 0.6152, 0.775], ["Ti", 0.2468, 0.8093, 0.9429], ["Ti", 0.6523, 0.4993, 0.6195], ["O", 0.9803, 0.4466, 0.6021], ["O", 0.0303, 0.3014, 0.9397], ["Ti", 0.7714, 0.1606, 0.6578], ["Sc", 0.2507, 0.06, 0.694], ["Ti", 0.025, 0.9375, 0.757], ["O", 0.5991, 0.584, 0.5039], ["O", 0.6208, 0.7182, 0.6715], ["Ti", 0.6311, 0.665, 0.9382], ["O", 0.4728, 0.1637, 0.8088], ["O", 0.0003, 0.3926, 0.5258], ["O", 0.4856, 0.8822, 0.7057], ["O", 0.8205, 0.8697, 0.6095], ["O", 0.1327, 0.7342, 0.8609], ["Sc", 0.7323, 0.6593, 0.7158], ["O", 0.4703, 0.296, 0.7041], ["O", 0.1053, 0.4678, 0.8794], ["O", 0.5027, 0.5804, 0.8137], ["Ti", 0.9201, 0.905, 0.6612], ["Sc", 0.9521, 0.6928, 0.5479], ["O", 0.1217, 0.8823, 0.9531], ["Ti", 0.0407, 0.0239, 0.9365], ["O", 0.8693, 0.6364, 0.7568], ["O", 0.91, 0.0856, 0.9517], ["O", 0.2916, 0.1775, 0.5466], ["O", 0.8921, 0.2247, 0.6414], ["O", 0.5863, 0.294, 0.7686], ["Sc", 0.3658, 0.8646, 0.7555], ["O", 0.879, 0.5284, 0.8447], ["O", 0.3202, 0.2683, 0.7698], ["O", 0.9735, 0.2989, 0.8604], ["Ti", 0.4951, 0.7794, 0.6588], ["O", 0.3916, 0.2925, 0.6137], ["Ti", 0.2811, 0.0324, 0.5312], ["Ti", 0.6095, 0.1087, 0.5636], ["Ti", 0.5896, 0.2957, 0.8264], ["O", 0.4035, 0.946, 0.5152], ["O", 0.8741, 0.8487, 0.97], ["O", 0.0658, 0.1159, 0.8963], ["Sc", 0.3051, 0.6617, 0.6032], ["Ti", 0.1226, 0.1247, 0.7994], ["Ti", 0.6361, 0.1648, 0.9152], ["O", 0.0288, 0.8946, 0.7024], ["O", 0.1611, 0.0313, 0.5018], ["Ti", 0.1822, 0.7117, 0.806], ["O", 0.0856, 0.5964, 0.5203], ["Ti", 0.7963, 0.5145, 0.7897], ["Ti", 0.1152, 0.3269, 0.8882], ["Ti", 0.2214, 0.7532, 0.6897], ["O", 0.4664, 0.3427, 0.8534], ["O", 0.2209, 0.3955, 0.5497], ["O", 0.5316, 0.9125, 0.6316], ["O", 0.365, 0.5423, 0.9035], ["O", 0.015, 0.2032, 0.7764], ["O", 0.5754, 0.5808, 0.8941], ["O", 0.4592, 0.7376, 0.6007], ["Ti", 0.5055, 0.0108, 0.6778], ["Ti", 0.7955, 0.9131, 0.556], ["Ti", 0.573, 0.0264, 0.8202], ["O", 0.272, 0.2992, 0.8956], ["O", 0.6933, 0.153, 0.6081], ["O", 0.9661, 0.6832, 0.9259], ["Ti", 0.401, 0.3898, 0.658], ["O", 0.4742, 0.079, 0.5762], ["Ti", 0.8747, 0.7963, 0.9138], ["Sc", 0.8678, 0.3838, 0.6528], ["Sc", 0.7334, 0.9521, 0.7321], ["O", 0.1295, 0.426, 0.7563], ["O", 0.245, 0.9855, 0.584], ["O", 0.941, 0.6711, 0.6119], ["O", 0.3859, 0.5903, 0.5485], ["O", 0.7641, 0.4085, 0.6021], ["O", 0.7209, 0.7719, 0.9111], ["O", 0.6158, 0.6366, 0.9943], ["O", 0.4725, 0.7358, 0.7624], ["O", 0.0533, 0.8123, 0.7852], ["O", 0.0435, 0.8317, 0.5434], ["O", 0.7506, 0.5509, 0.9363], ["Sc", 0.5778, 0.8866, 0.8989], ["O", 0.5676, 0.772, 0.5324], ["Sc", 0.4021, 0.3855, 0.9129], ["O", 0.2481, 0.7683, 0.5561], ["O", 0.2658, 0.3643, 0.6846], ["O", 0.3745, 0.4022, 0.9755], ["O", 0.1525, 0.0534, 0.7483], ["O", 0.8833, 0.0095, 0.5335], ["O", 0.6903, 0.5136, 0.7461], ["O", 0.7556, 0.2394, 0.9245], ["Sc", 0.0186, 0.5508, 0.7404], ["O", 0.6477, 0.8994, 0.8404], ["O", 0.7863, 0.3336, 0.5197], ["O", 0.1635, 0.2683, 0.8286], ["O", 0.9122, 0.7673, 0.8517], ["O", 0.3346, 0.8662, 0.9838], ["Sc", 0.3894, 0.4271, 0.5665], ["O", 0.694, 0.4097, 0.8308], ["O", 0.4774, 0.0032, 0.8756], ["O", 0.9075, 0.4333, 0.7686], ["O", 0.65, 0.9632, 0.5555], ["O", 0.7625, 0.5602, 0.6611], ["O", 0.4836, 0.7651, 0.861], ["O", 0.04, 0.0096, 0.8153], ["O", 0.4124, 0.3718, 0.5067], ["O", 0.0303, 0.9263, 0.6207], ["O", 0.1249, 0.0905, 0.9822], ["Ti", 0.0996, 0.4689, 0.5609], ["O", 0.1506, 0.5663, 0.6048], ["Sc", 0.5916, 0.7528, 0.8085], ["O", 0.2688, 0.077, 0.8355], ["O", 0.3588, 0.5037, 0.6257], ["O", 0.5485, 0.4758, 0.5769], ["Ti", 0.1395, 0.869, 0.5889], ["Sc", 0.3278, 0.2333, 0.8384], ["Ti", 0.4525, 0.2052, 0.7516], ["O", 0.455, 0.9422, 0.8], ["O", 0.2644, 0.8596, 0.8091], ["O", 0.2614, 0.7099, 0.7495], ["O", 0.1867, 0.7757, 0.6319], ["O", 0.4033, 0.0778, 0.727], ["O", 0.3553, 0.7057, 0.671], ["O", 0.5231, 0.7766, 0.9435], ["Sc", 0.7307, 0.5317, 0.8731], ["O", 0.6549, 0.0396, 0.7745], ["O", 0.6133, 0.1407, 0.5054], ["O", 0.2881, 0.8784, 0.8943], ["O", 0.8326, 0.7862, 0.6836], ["O", 0.8173, 0.7832, 0.5274], ["Sc", 0.0461, 0.872, 0.8503], ["O", 0.0775, 0.6044, 0.8002], ["O", 0.3704, 0.4942, 0.7422], ["Sc", 0.8442, 0.7699, 0.7939], ["O", 0.0995, 0.6462, 0.6911], ["Sc", 0.9153, 0.2138, 0.9081], ["O", 0.7228, 0.6498, 0.8205], ["Sc", 0.0216, 0.3447, 0.8018], ["Ti", 0.2645, 0.389, 0.7392], ["Ti", 0.0345, 0.5786, 0.6421], ["O", 0.6367, 0.0652, 0.69], ["Sc", 0.4945, 0.8869, 0.5672], ["O", 0.5553, 0.4523, 0.662], ["Sc", 0.7777, 0.7124, 0.6298], ["O", 0.9615, 0.9197, 0.9001], ["O", 0.1958, 0.6715, 0.9651], ["Ti", 0.4385, 0.6217, 0.8645], ["O", 0.2058, 0.156, 0.6433], ["O", 0.6618, 0.0231, 0.936], ["Sc", 0.6205, 0.3793, 0.7146], ["O", 0.3076, 0.6297, 0.8236], ["O", 0.2593, 0.895, 0.7036], ["O", 0.7009, 0.7951, 0.7576], ["O", 0.3822, 0.066, 0.65], ["O", 0.7377, 0.2968, 0.685]]}, "definitions": "The barrier for holes is the channel's valence edge less the insulator's, and that for electrons is the insulator's conduction edge less the channel's. By our own rule, the glass's valence edge passes over one filled level for every 20 anions, which in oxides usually puts it 0.2 to 0.7 eV under the highest, and with nitrogen can put it further. Its conduction edge passes over up to as many empty levels that are spread over fewer than ten atoms.", "run_times": ["r²SCAN and HSE06 on the channel's crystal in our DFT code (8 atoms): 52 s on 16 vCPUs (AMD EPYC).", "melt, quench and vibrations of the glass with PET-MAD, 6 runs (112 atoms): 1,436 to 2,249 s each on 4 vCPUs (AMD EPYC, Intel Xeon).", "r²SCAN relaxation of the glass in our DFT code, 6 runs (112 atoms): 162 to 376 s each on 16 vCPUs (AMD EPYC, Intel Xeon).", "levels of the glass in our DFT code, once with HSE06 and twice with dielectric-dependent PBE0, 6 runs (112 atoms): 349 to 673 s each on 16 vCPUs (AMD EPYC, Intel Xeon).", "melt and quench of the insulator on the channel with PET-MAD, 10 runs (254 atoms): 807 to 1,622 s each on 16 vCPUs (AMD EPYC, Intel Xeon).", "r²SCAN relaxation of the stack in our DFT code, 10 runs (254 atoms): 302 to 685 s each on 16 vCPUs (AMD EPYC, Intel Xeon)."]}